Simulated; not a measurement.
{"formula": "SrEuNiO2Br2", "space_group": "I4mm", "property": "magnetocrystalline anisotropy and orbital moments", "method": {"name": "r²SCAN with spin–orbit coupling, by second variation with a local stand-in for r²SCAN's exchange–correlation kernel in the spins' response", "program": "dft", "known_error": "On insulators with first-row d³ or high-spin d⁵ ions in our tests, it missed the measured anisotropy by up to 0.35 meV per magnetic atom."}, "notes": ["These values belong to the calculated collinear order, which may well not be the real one, and another order would have others.", "The finest k-mesh has 2,400 points, with 154 empty bands and a smearing of 0.1 eV.", "An element's sites are numbered as they come in the structure.", "The remaining notes are on the crystal's structure and ground state.", "r²SCAN can make the volume of a compound of divalent Eu 5% too small.", "Going by its formulas, the lowest mixture of competing phases holds more trivalent Eu than the crystal does. r²SCAN binds that ion too weakly, and so puts the crystal too low against that mixture, by up to about 40 meV per atom.", "r²SCAN puts europium's filled 4f states too high, so the real gap may be much wider than r²SCAN's.", "r²SCAN+U can choose the wrong magnetic order, or give one to a crystal that really has none."], "caution": "The crystal's structure or ground state is in some doubt; see the notes after the results.", "values": {"anisotropy_constant_MJ_per_m3": null}, "structure": {"cell": {"a": 4.059, "c": 16.7}, "sites": [["Sr", "2a", 0, 0, 0], ["Eu", "2a", 0, 0, 0.1907], ["Ni", "2a", 0, 0, 0.597], ["O", "4b", 0, 0.5, 0.098], ["Br", "2a", 0, 0, 0.4222], ["Br", "2a", 0, 0, 0.7702]], "relaxed_in": "r²SCAN+U (U = 2.4 eV on Ni)", "starting_structure": "a calculated one from the Open Quantum Materials Database"}, "ground_state": {"method": "r²SCAN+U", "program": "dft", "energy_above_hull_meV_per_atom": 133, "magnetic_order": "antiferromagnetic"}, "notes_on_the_results": {"notes": ["None of the figures below is given as a value, since in r²SCAN Eu's f shell has an orbital moment of 0.84 μB against its spin, so it isn't just half filled, and semilocal functionals misjudge f levels that lie so near the Fermi level.", "Spin–orbit coupling is added to the collinear state by second variation. In r²SCAN the spin moments within atomic spheres are Eu ±6.62, Ni ±1.41 μB. This calculation leaves out the U, so its moments and gap differ from the ground state's. The magnetic atoms are taken to be those of Eu and Ni.", "The easiest direction comes out as c. Spins along [1 −1 0] cost 2.07 meV per magnetic atom more, and along [110], the hardest, 3.33. The barrier between the first two is K = 4.83 MJ/m³, to within about 3.35 from the k-points and their smearing. The order has less symmetry than the crystal, and this is for the domain whose spins are reversed by the shortest step along [1 −1 1] and kept by that along [111].", "Orbital moments within atomic spheres, in second variation, with the spins along c and then along [1 −1 0], and positive where parallel to the atom's spin: Eu −0.844 and −0.651; Ni 0.071 and 0.085; Br2 0.000 and 0.002 μB.", "Nor is the anisotropy settled, since with spin–orbit coupling the moments end in another state.", "In the calculated order, Ni spins are opposed in all of the Ni–Ni pairs at 4.06 Å and in none at 5.74 Å. In the calculated order, Eu spins are opposed in all of the Eu–Eu pairs at 4.06 Å and in none at 5.74 Å. The real crystal's pattern can be another.", "The remaining notes are on the crystal's structure and ground state.", "The lowest calculated mixture of competing phases rests on the fitted energy of Ni, with which that metal's compounds are usually off by 0.1 eV for each of its atoms, and seldom by over 0.3. Alloys and other metal-rich compounds of Ni are left out in r²SCAN+U, and one of them might lower the mixture."]}, "run_times": {"this_property": ["r²SCAN single point with force-theorem magnetic anisotropy, 3 runs (14 atoms, spin-polarised): from 2.3 min (75 k-points) to 23 min (300 k-points, 2,400-point k-mesh for the non-self-consistent bands) on 16 vCPUs (Intel Xeon), summing to 35 min.", "pymatgen, Ewald sums of magnetic dipoles: 2 s on 4 vCPUs (Intel Xeon).", "r²SCAN+SOC single point (14 atoms, 2,400 k-points): 1.7 h on 16 vCPUs (Intel Xeon).", "Together these used 36 vCPU-hours."]}}